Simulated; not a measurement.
{"formula": "HfMn4B2", "space_group": "Cmmm", "property": "plasma frequency and Fermi velocity", "method": {"name": "r²SCAN", "program": "The DFT code and BoltzTraP2 26.3.1", "known_error": "In our tests on 28 metals, its plasma frequencies missed the measured ones by 13% in the median and were mostly too high, most of all in the magnets Fe and FeSn, at 1.7 and 2.6 times the measured."}, "notes": ["BoltzTraP2 interpolated the bands from 240 irreducible k-points. The sums over the Fermi surface are at 300 K, without spin–orbit coupling. The plasma frequency is Drude's, unscreened. All electrons are taken to have one mean free path λ, which isn't calculated. Correlations that make electrons heavier are left out.", "These are the figures of the magnetic order that is given, and can change much with that order.", "The remaining notes are on the crystal's structure and ground state.", "r²SCAN can give a metal moments that are too large, or that the real one lacks, and can choose the wrong order."], "values": {"plasma_frequency_eV": 3.27, "rms_fermi_velocity_1e5_m_per_s": 3.45, "resistivity_times_mean_free_path_1e-16_ohm_m2": 17.5, "lowest_plasma_frequency_eV": 1.59, "highest_plasma_frequency_eV": 4.2, "resistivity_times_mean_free_path_along_best_axis_1e-16_ohm_m2": 10.3, "resistivity_times_mean_free_path_along_worst_axis_1e-16_ohm_m2": 66.9}, "structure": {"cell": {"a": 3.371, "b": 13.238, "c": 3.582}, "sites": [["Hf", "2a", 0, 0, 0], ["Mn", "4i", 0, 0.3265, 0], ["Mn", "4j", 0, 0.1758, 0.5], ["B", "4j", 0, 0.4328, 0.5]], "relaxed_in": "r²SCAN", "starting_structure": "a calculated one from the Alexandria database"}, "ground_state": {"method": "r²SCAN", "program": "dft", "energy_above_hull_meV_per_atom": 108, "magnetic_order": "antiferromagnetic"}, "notes_on_the_results": {"notes": ["The plasma frequency is 4.20 eV along a, 3.43 along c and 1.59 along b, with a root mean square of 3.27. On their own k-mesh, these sums have 0.39 states per eV and atom at the Fermi level.", "The resistivity times λ is 10.3 × 10⁻¹⁶ Ω m² along a, 16.8 along c and 66.9 along b, with a harmonic mean of 17.5."]}, "run_times": {"this_property": ["r²SCAN single point with band energies, 3 runs (14 atoms, 576 k-points, spin-polarised): from 29 s (bands at 240 k-points) to 44 s (bands at 320 k-points) on 16 vCPUs, summing to 1.9 min.", "BoltzTraP2, band interpolation and Boltzmann transport, 2 runs (14 atoms, 18 bands): 4 s (96 irreducible k-points) and 6 s (240 irreducible k-points) on 4 vCPUs (AMD EPYC).", "Together these used 30 vCPU-minutes."]}}